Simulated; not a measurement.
{"formula": "KAs2F7", "space_group": "P2_1/c", "property": "effective masses", "method": {"name": "r²SCAN+rVV10 without spin–orbit coupling or phonons, as the bare bands' conductivity masses, averaged over each edge's carriers at 300 K", "program": "The DFT code and BoltzTraP2 26.3.1"}, "notes": ["The layers lie in the bc plane.", "A carrier's mass is the harmonic mean over directions.", "The distance to the next band is the least at one k-point, among the states within 0.1 eV of the edge.", "Values are capped at 50 mₑ. A heavier mass is only rough, and the interpolation's noise can make it far too light.", "Coordinates of k are in the reciprocal axes of the conventional cell.", "The remaining notes are on the crystal's structure and ground state.", "The gap of a halide in r²SCAN+rVV10 is typically 25 to 35% too narrow, by our tests."], "caution": "Some of these results are doubtful; see the notes after them.", "structure": {"cell": {"a": 10.621, "b": 7.247, "c": 8.534, "beta": 110.52}, "sites": [["K", "4e", 0.0804, 0.1537, 0.2242], ["As", "4e", 0.2301, 0.6836, 0.1683], ["As", "4e", 0.4067, 0.1691, 0.1241], ["F", "4e", 0.064, 0.6813, 0.601], ["F", "4e", 0.1354, 0.5051, 0.214], ["F", "4e", 0.181, 0.6273, 0.9542], ["F", "4e", 0.2337, 0.2068, 0.0172], ["F", "4e", 0.3712, 0.4988, 0.2015], ["F", "4e", 0.3742, 0.117, 0.3066], ["F", "4e", 0.3852, 0.5629, 0.5541]], "relaxed_in": "r²SCAN+rVV10", "starting_structure": "a calculated one from the Materials Project"}, "values": {"electron_mass_mₑ": 3.1, "electron_masses_by_direction_mₑ": {"along c": 1.5, "along b": 4.0, "normal to the bc plane": 34}, "electron_mass_within_layers_mₑ": 2.2, "electron_density_of_states_mass_mₑ": 5.7, "effective_density_of_conduction_states_at_300_K_per_cm3": 3.4e+20, "conduction_bottom_at": "near k = (0.49, 0.35, 0)", "distance_to_the_next_conduction_band_eV": 0.0, "hole_mass_mₑ": 6.2, "hole_masses_by_direction_mₑ": {"along b": 2.2, "at 10° from a": "over 50", "at 10° from the normal to the ab plane": "over 50"}, "hole_mass_within_layers_mₑ": 4.3, "hole_density_of_states_mass_mₑ": 12, "effective_density_of_valence_states_at_300_K_per_cm3": 1e+21, "valence_top_at": "zone-boundary point k = (0.5, 0, 0)", "distance_to_the_next_valence_band_eV": 0.0}, "ground_state": {"method": "r²SCAN+rVV10", "program": "dft", "energy_above_hull_meV_per_atom": 0, "magnetic_order": "none"}, "notes_on_the_results": {"notes": ["Holes, whose edge lies at the zone-boundary point k = (0.5, 0, 0): 2.18 mₑ along b, 53 at 10° from a and 200 at 10° from the normal to the ab plane, with a harmonic mean of 6.23. Within the layers the mass runs from 2.18 mₑ along b to 180 along c, with a harmonic mean of 4.32, or 4.19 with the heavier counted as 50. Their density-of-states mass, with all bands and valleys, is 11.7 mₑ. At the edge's own wavevector, the next band lies 0.01 eV lower. Among the states within 0.1 eV of the edge, that vertical distance falls to zero."], "on_the_method": {"known_error": "We have no test on bands as narrow as its electrons' and holes', whose masses depend strongly on the functional, and whose real carriers often hop as small polarons."}}, "run_times": {"this_property": ["r²SCAN+rVV10 single point with band energies, 6 runs (40 atoms, 18 k-points): from 10 s (bands at 2 k-points) to 96 s (bands at 256 k-points) on 16 vCPUs (AMD EPYC), summing to 6.2 min.", "BoltzTraP2, band interpolation and Boltzmann transport (40 atoms, 8 bands, 482 irreducible k-points): 3 s on 4 vCPUs (AMD EPYC).", "Together these used 1.7 vCPU-hours."]}}